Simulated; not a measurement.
{"formula": "ScRh2P2", "space_group": "I4/mmm", "property": "relaxed structure and formation energy", "method": {"name": "r²SCAN", "program": "dft", "known_error": "On compounds other than oxides and halides in our tests, it missed measured formation enthalpies by 0.06 eV per atom and volumes by 1.6% on average. Its competing phases and elements may have used any of our builds. Put on one zero, their energies agreed within 0.13 meV per atom in nine of ten, but about one magnetic run in fifty ended in another state."}, "notes": ["A learned potential took the relaxation's first steps, and DFT finished it. No distortion of lower symmetry was looked for, except any that an order of spins or orbitals brings, so the crystal may be unstable against one.", "The hull is built from a list of measured and predicted phases of these elements, in the same method. Most of those were relaxed by a learned potential and then loosely by DFT, which in a few left the potential's cell as it was.", "In our tests the cohesive energies of 22 transition metals missed by 0.4 eV per atom on average, and a compound carries its elements' errors in proportion.", "The states at the Fermi level are averaged over about 0.1 eV.", "The formation energy is relative to hcp Sc (ferromagnetic in r²SCAN, unlike the real metal; the moments lower that metal by about 40 meV per Sc atom), fcc Rh and black P (measured enthalpies usually start from red P or else from white P, which lies higher).", "Our list of phases has no other structure of this formula, so none was compared."], "values": {"formation_energy_eV_per_atom": -1.081, "energy_above_hull_meV_per_atom": 102, "cohesive_energy_eV_per_atom": 5.42, "band_gap_eV": 0.0, "states_at_fermi_level_per_eV_per_atom": 0.41, "unenhanced_sommerfeld_coefficient_mJ_per_K2_per_mol_of_atoms": 0.97, "density_g_per_cm3": 7.11, "volume_Å3_per_atom": 14.61, "magnetic_order": "none", "dimensions_of_bonding": 3, "is_polar": false, "nearest_neighbours_Å": {"P–P": 2.13, "Rh–P": 2.36, "Sc–P": 2.96}, "neighbours": {"Sc": "8 P at 2.96 Å and 8 Rh at 3.09 Å", "Rh": "4 P at 2.36 Å, 4 Rh at 2.76 Å and 4 Sc at 3.09 Å [RhP₄ tetrahedron]", "P": "1 P at 2.13 Å, 4 Rh at 2.36 Å and 4 Sc at 2.96 Å"}, "shortest_distances_of_other_pairs_Å": {"Sc–Sc": 3.91}, "lowest_mixture_of_other_formulas": [{"formula": "Rh2P", "space_group": "Fm-3m", "share_of_atoms": 0.6, "formation_energy_eV_per_atom": -0.844, "structure_is_from": "the Materials Project"}, {"formula": "ScP", "space_group": "Fm-3m", "share_of_atoms": 0.4, "formation_energy_eV_per_atom": -1.693, "structure_is_from": "the Materials Project"}], "energy_above_that_mixture_meV_per_atom": 102}, "structure": {"cell": {"a": 3.905, "c": 9.582}, "sites": [["Sc", "2a", 0, 0, 0], ["Rh", "4d", 0, 0.5, 0.25], ["P", "4e", 0, 0, 0.3887]], "relaxed_in": "r²SCAN", "before_relaxation": {"source": "a calculated one from the Alexandria database", "space_group": "I4/mmm", "cell": {"a": 3.944, "c": 9.587}, "sites": [["Sc", "2a", 0, 0, 0], ["Rh", "4d", 0, 0.5, 0.25], ["P", "4e", 0, 0, 0.3886]]}}, "notes_on_the_results": {"notes": ["Through its 8 P, Sc shares faces with 4 Sc, edges with 4 Sc and 8 Rh, and corners with 16 Rh. Through its 4 P, Rh shares edges with 4 Sc and 4 Rh, and corners with 8 Sc and 4 Rh (Rh–P–Rh 112°).", "No lower state came from starting with parallel or opposed spins."]}, "run_times": {"relaxation_and_ground_state": ["The learned potential PET-MAD, first guess at the structure, which DFT may not use (5 atoms): 15 s on 4 vCPUs (AMD EPYC).", "r²SCAN single point, 11 runs: from 6 s (5 atoms, 512 k-points, light settings) to 23 s (10 atoms, 256 k-points, spin-polarised, light settings) on 4 vCPUs (Intel Xeon), summing to 2.8 min.", "r²SCAN relaxation, 2 runs (5 atoms, 5 steps): 17 s (512 k-points) and 20 s (1,200 k-points) on 4 vCPUs (Intel Xeon).", "r²SCAN single point with band energies (5 atoms, 576 k-points, bands at 284 k-points): 13 s on 4 vCPUs (Intel Xeon).", "Together these used 15 vCPU-minutes."]}}